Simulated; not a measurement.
{"formula": "LaRhAuSi2", "space_group": "I-4m2", "property": "relaxed structure and formation energy", "method": {"name": "r²SCAN", "program": "our DFT code", "known_error": "On alloys and other crystals with few anions or none in our tests, it missed measured formation enthalpies by 0.05 eV per atom and volumes by 1.5% on average. Its competing phases and elements may have used any of our builds. Put on one zero, their energies agreed within 0.13 meV per atom in nine of ten, but about one magnetic run in fifty ended in another state."}, "notes": ["A learned potential took the relaxation's first steps, and DFT finished it. No distortion of lower symmetry was looked for, except any that an order of spins or orbitals brings, so the crystal may be unstable against one.", "The values with spin–orbit coupling rest on a further run, with no atom moved. All the others leave it out. In our tests on six compounds, our DFT code and VASP differed by 0.01 eV per atom on average in the coupling's effect on the formation energy.", "The hull is built from a list of measured and predicted phases of these elements, in the same method. Most of those were relaxed by a learned potential and then loosely by DFT, which in a few left the potential's cell as it was.", "In our tests the cohesive energies of 22 transition metals missed by 0.4 eV per atom on average, and a compound carries its elements' errors in proportion.", "The states at the Fermi level are averaged over about 0.1 eV.", "The formation energy is relative to double hcp La, fcc Rh, fcc Au and diamond Si.", "Our list of phases has no other structure of this formula, so none was compared."], "structure": {"cell": {"a": 4.276, "c": 10.11}, "sites": [["La", "2a", 0, 0, 0], ["Rh", "2c", 0, 0.5, 0.25], ["Au", "2d", 0, 0.5, 0.75], ["Si", "4e", 0, 0, 0.3798]], "relaxed_in": "r²SCAN", "before_relaxation": {"source": "a calculated one from the Open Quantum Materials Database", "space_group": "I-4m2", "cell": {"a": 4.269, "c": 10.236}, "sites": [["La", "2a", 0, 0, 0], ["Rh", "2c", 0, 0.5, 0.25], ["Au", "2d", 0, 0.5, 0.75], ["Si", "4e", 0, 0, 0.3821]]}}, "values": {"formation_energy_eV_per_atom": -0.818, "energy_above_hull_meV_per_atom": 99, "cohesive_energy_eV_per_atom": 5.24, "band_gap_eV": 0.0, "states_at_fermi_level_per_eV_per_atom": 0.65, "unenhanced_sommerfeld_coefficient_mJ_per_K2_per_mol_of_atoms": 1.53, "density_g_per_cm3": 8.89, "volume_Å3_per_atom": 18.48, "magnetic_order": "none", "list_of_orders": [{"order": "parallel spins", "energy_meV_per_magnetic_atom": -2.0}, {"order": "no moments", "energy_meV_per_magnetic_atom": 0}], "formation_energy_with_spin_orbit_eV_per_atom": -0.834, "band_gap_with_spin_orbit_eV": 0.0, "states_at_fermi_level_with_spin_orbit_per_eV_per_atom": 0.64, "dimensions_of_bonding": 3, "is_polar": false, "nearest_neighbours_Å": {"Si–Si": 2.43, "Au–Si": 2.51, "Rh–Si": 2.51, "La–Si": 3.26}, "neighbours": {"La": "8 Si at 3.26 Å, 4 Rh at 3.31 Å and 4 Au at 3.31 Å [2 more Si at 3.84 Å]", "Rh": "4 Si at 2.51 Å, 4 Au at 3.02 Å and 4 La at 3.31 Å", "Au": "4 Si at 2.51 Å, 4 Rh at 3.02 Å and 4 La at 3.31 Å", "Si": "1 Si at 2.43 Å, 2 Rh at 2.51 Å, 2 Au at 2.51 Å and 4 La at 3.26 Å [1 more La at 3.84 Å]"}, "lowest_mixture_of_other_formulas": [{"formula": "La3Au4Si4", "space_group": "Immm", "share_of_atoms": 0.55, "formation_energy_eV_per_atom": -0.846, "structure_is_from": "OQMD"}, {"formula": "LaRh2Si2", "space_group": "I4/mmm", "share_of_atoms": 0.25, "formation_energy_eV_per_atom": -1.129, "structure_is_from": "the Materials Project"}, {"formula": "RhSi", "space_group": "Pnma", "share_of_atoms": 0.2, "formation_energy_eV_per_atom": -0.846, "structure_is_from": "the Materials Project"}], "energy_above_that_mixture_meV_per_atom": 99}, "notes_on_the_results": {"notes": ["This is the lowest state found from six collinear starts. The list's distances and energies, per Rh, are from rougher runs with fewer k-points, on the structure relaxed from parallel spins. The differences below zero are too small for those runs to tell, and the lowest had no final run."]}, "run_times": {"relaxation_and_ground_state": ["The learned potential PET-MAD, first guess at the structure, which DFT may not use (5 atoms): 11 s on 4 vCPUs (AMD EPYC).", "Our DFT code, r²SCAN single point, 11 runs: from 4 s (5 atoms, 400 k-points, light settings) to 37 s (10 atoms, 216 k-points, spin-polarised, light settings) on 4 vCPUs (AMD EPYC), summing to 2.2 min.", "Our DFT code, r²SCAN single point (10 atoms, 256 k-points, spin-polarised, light settings): 16 s on 16 vCPUs (AMD EPYC).", "Our DFT code, r²SCAN relaxation (5 atoms, 400 k-points, 7 steps): 17 s on 4 vCPUs (AMD EPYC).", "Our DFT code, r²SCAN single point with band energies (5 atoms, 512 k-points, bands at 199 k-points): 20 s on 4 vCPUs (AMD EPYC).", "Our DFT code, r²SCAN single point with density of states (5 atoms, 243 k-points, 1,944-point k-mesh for the density of states): 15 s on 4 vCPUs (AMD EPYC).", "Our DFT code, r²SCAN+SOC single point with density of states (5 atoms, 243 k-points, 1,944-point k-mesh for the density of states): 16 s on 16 vCPUs (AMD EPYC).", "Together these used 21 vCPU-minutes."]}}